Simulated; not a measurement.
{"formula": "BaNiIn6", "space_group": "P4/mmm", "property": "Bader charges", "method": {"name": "r²SCAN, with Bader's analysis of the density", "program": "our DFT code", "known_error": "In our tests on over 100 crystals, our DFT code's and VASP's mean charges of an element differed by 0.01 e in the median, and by about 0.3 e at most, in perchlorates, where our DFT code's match a calculation with all the electrons."}, "notes": ["Sites are numbered by element in the order of the structure's list, and are given only where an element's atoms differ by 0.05 e or more.", "A Bader charge is not an oxidation state: in a salt it's usually smaller, and in an alloy it also counts how the atoms share the space.", "Our own script averages the atoms' charges, and gives any maximum of the density on a bond between two like atoms of a non-metal or metalloid to those atoms.", "Electrons between the atoms, as in an electride, count as an atom's unless the density has a maximum there."], "values": {"mean_charges_e": {"Ba": 1.2, "Ni": -0.52, "In": -0.11}, "charges_of_unlike_sites_e": {"In1": -0.47, "In2": 0.06}, "mean_basin_volumes_Å3": {"Ba": 28.7, "Ni": 17.5, "In": 26.5}}, "structure": {"cell": {"a": 4.716, "c": 9.228}, "sites": [["Ba", "1a", 0, 0, 0], ["Ni", "1b", 0, 0, 0.5], ["In", "2h", 0.5, 0.5, 0.1523], ["In", "4i", 0, 0.5, 0.3432]], "relaxed_in": "r²SCAN", "starting_structure": "a calculated one from the Alexandria database"}, "ground_state": {"method": "r²SCAN", "program": "our DFT code", "energy_above_hull_meV_per_atom": 48, "magnetic_order": "none"}, "run_times": {"this_property": ["Our DFT code, r²SCAN single point with Bader charges (8 atoms, 432 k-points): 23 s on 4 vCPUs (AMD EPYC)."]}}